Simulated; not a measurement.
{"formula": "Y2Si3O3N4", "space_group": "P-42_1m", "property": "effective masses", "method": {"name": "r²SCAN without spin–orbit coupling or phonons, as the bare bands' conductivity masses, averaged over each edge's carriers at 300 K", "program": "The DFT code and BoltzTraP2 26.3.1", "known_error": "In our tests against HSE06 with spin–orbit coupling, r²SCAN's mean masses were 8% off for the electrons of 12 semiconductors and 13% off for the holes of nine, which were mostly too light."}, "notes": ["A carrier's mass is the harmonic mean over directions.", "The distance to the next band is the least at one k-point, among the states within 0.1 eV of the edge.", "The remaining notes are on the crystal's structure and ground state.", "The gap in r²SCAN is typically 20 to 30% too narrow, by our tests."], "values": {"electron_mass_mₑ": 0.75, "electron_masses_by_direction_mₑ": {"in the ab plane": 0.72, "along c": 0.8}, "electron_density_of_states_mass_mₑ": 0.72, "effective_density_of_conduction_states_at_300_K_per_cm3": 1.5e+19, "conduction_bottom_at": "Γ", "distance_to_the_next_conduction_band_eV": 0.43, "hole_mass_mₑ": 1.8, "hole_masses_by_direction_mₑ": {"in the ab plane": 2.6, "along c": 1.1}, "hole_density_of_states_mass_mₑ": 1.9, "effective_density_of_valence_states_at_300_K_per_cm3": 6.4e+19, "valence_top_at": "Z", "distance_to_the_next_valence_band_eV": 0.39}, "structure": {"cell": {"a": 7.591, "c": 4.903}, "sites": [["Y", "4e", 0.1702, 0.6702, 0.4965], ["Si", "2a", 0, 0, 0], ["Si", "4e", 0.3551, 0.8551, 0.0549], ["O", "2c", 0, 0.5, 0.8165], ["O", "4e", 0.3688, 0.8688, 0.7218], ["N", "8f", 0.0766, 0.1677, 0.7928]], "relaxed_in": "r²SCAN", "starting_structure": "a calculated one from the Materials Project"}, "ground_state": {"method": "r²SCAN", "program": "dft", "energy_above_hull_meV_per_atom": 26, "magnetic_order": "none"}, "run_times": {"this_property": ["r²SCAN single point with band energies, 5 runs (24 atoms, 45 k-points): from 13 s (bands at 30 k-points) to 49 s (bands at 320 k-points) on 16 vCPUs (AMD EPYC), summing to 2.5 min.", "BoltzTraP2, band interpolation and Boltzmann transport (24 atoms, 3 bands, 337 irreducible k-points): 3 s on 4 vCPUs (Intel Xeon).", "Together these used 40 vCPU-minutes."]}}